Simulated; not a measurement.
{"formula": "Pr2Br5", "space_group": "P2_1/m", "property": "infrared spectrum", "method": {"name": "r²SCAN+rVV10, from the harmonic vibrations at Γ and the Born charges, with those charges from Berry phases, and with the electronic permittivity in PBEsol", "program": "our DFT code", "known_error": "In our tests of r²SCAN on 200 measured infrared and Raman lines of 41 crystals, half of the frequencies were within 1.6% and nine in ten within 7%, soft ones worst, but no intensity was compared with a measurement; none of those tests used our PAW files with 4f in the core or was on a magnet."}, "notes": ["By symmetry, the optical modes are 14Ag + 7Bg, seen in Raman spectra alone; and 6Au + 12Bu, seen in infrared spectra alone.", "Only a few kinds of bond are examined in naming a mode's motion, so it may also stretch others.", "The lines are at their harmonic, transverse frequencies. Stability away from Γ wasn't calculated. Intensities are areas, averaged over directions and for a mole of the formula as it's written. A relative one has the largest as 100, and is null where symmetry forbids the line. Brackets give the direction of the field that is absorbed. Only the main shares of the kinetic energy are given.", "The remaining notes are on the crystal's structure and ground state.", "Pr is calculated as trivalent, with its 4f electrons held in the core, so their moment and levels are left out. Its PAW file is pslibrary's, regenerated with an added f projector that was set by agreement with VASP.", "r²SCAN+rVV10 can choose the wrong magnetic order, or give one to a crystal that really has none."], "caution": "Some of these results are doubtful; see the notes after them.", "structure": {"cell": {"a": 7.809, "b": 4.186, "c": 13.334, "beta": 91.17}, "sites": [["Pr", "2e", 0.0754, 0.25, 0.3404], ["Pr", "2e", 0.576, 0.25, 0.8387], ["Br", "2e", 0.149, 0.25, 0.1187], ["Br", "2e", 0.1711, 0.25, 0.7291], ["Br", "2e", 0.4568, 0.25, 0.3236], ["Br", "2e", 0.6509, 0.25, 0.0695], ["Br", "2e", 0.8072, 0.25, 0.51]], "relaxed_in": "r²SCAN+rVV10", "starting_structure": "a calculated one from the Materials Project"}, "values": {"infrared_active_lines": 18, "strongest_line_cm-1": 138, "its_intensity_km_per_mol": 202, "total_intensity_km_per_mol": 745, "highest_polar_longitudinal_frequency_cm-1": 190, "lines": [{"frequency_cm-1": 33, "symmetry": "Ag", "relative_intensity": null, "raman_active": true, "kinetic_energy": "Br 52%, Pr 48%"}, {"frequency_cm-1": 43, "symmetry": "Bg", "relative_intensity": null, "raman_active": true, "kinetic_energy": "Br 54%, Pr 46%"}, {"frequency_cm-1": 45, "symmetry": "Bu (⊥ b)", "relative_intensity": 5, "raman_active": false, "kinetic_energy": "Br 58%, Pr 42%"}, {"frequency_cm-1": 50, "symmetry": "Au (∥ b)", "relative_intensity": 2, "raman_active": false, "kinetic_energy": "Br 51%, Pr 49%"}, {"frequency_cm-1": 53, "symmetry": "Ag", "relative_intensity": null, "raman_active": true, "kinetic_energy": "Br 53%, Pr 47%"}, {"frequency_cm-1": 66, "symmetry": "Bg", "relative_intensity": null, "raman_active": true, "kinetic_energy": "Pr 61%, Br 39%"}, {"frequency_cm-1": 67, "symmetry": "Ag", "relative_intensity": null, "raman_active": true, "kinetic_energy": "Br 79%, Pr 21%"}, {"frequency_cm-1": 67, "symmetry": "Bu (⊥ b)", "relative_intensity": 5, "raman_active": false, "kinetic_energy": "Br 87%"}, {"frequency_cm-1": 74, "symmetry": "Ag", "relative_intensity": null, "raman_active": true, "kinetic_energy": "Br 65%, Pr 35%"}, {"frequency_cm-1": 82, "symmetry": "Bu (⊥ b)", "relative_intensity": 0, "raman_active": false, "kinetic_energy": "Br 54%, Pr 46%"}, {"frequency_cm-1": 87, "symmetry": "Ag", "relative_intensity": null, "raman_active": true, "kinetic_energy": "Br 65%, Pr 35%"}, {"frequency_cm-1": 98, "symmetry": "Bg", "relative_intensity": null, "raman_active": true, "kinetic_energy": "Br 99%"}, {"frequency_cm-1": 99, "symmetry": "Au (∥ b)", "relative_intensity": 0, "raman_active": false, "kinetic_energy": "Br 97%"}, {"frequency_cm-1": 101, "symmetry": "Bu (⊥ b)", "relative_intensity": 14, "raman_active": false, "kinetic_energy": "Br 93%"}, {"frequency_cm-1": 107, "symmetry": "Au (∥ b)", "relative_intensity": 3, "raman_active": false, "kinetic_energy": "Br 100%"}, {"frequency_cm-1": 112, "symmetry": "Ag", "relative_intensity": null, "raman_active": true, "kinetic_energy": "Br 95%"}, {"frequency_cm-1": 112, "symmetry": "Bu (⊥ b)", "relative_intensity": 4, "raman_active": false, "kinetic_energy": "Br 90%"}, {"frequency_cm-1": 114, "symmetry": "Bg", "relative_intensity": null, "raman_active": true, "kinetic_energy": "Br 97%"}, {"frequency_cm-1": 115, "symmetry": "Au (∥ b)", "relative_intensity": 3, "raman_active": false, "kinetic_energy": "Br 94%"}, {"frequency_cm-1": 119, "symmetry": "Bg", "relative_intensity": null, "raman_active": true, "kinetic_energy": "Br 95%"}, {"frequency_cm-1": 121, "symmetry": "Ag", "relative_intensity": null, "raman_active": true, "kinetic_energy": "Br 97%"}, {"frequency_cm-1": 123, "symmetry": "Bu (⊥ b)", "relative_intensity": 4, "raman_active": false, "kinetic_energy": "Br 93%"}, {"frequency_cm-1": 126, "symmetry": "Ag", "relative_intensity": null, "raman_active": true, "kinetic_energy": "Br 96%"}, {"frequency_cm-1": 138, "symmetry": "Au (∥ b)", "relative_intensity": 100, "raman_active": false, "kinetic_energy": "Br 53%, Pr 47%", "motion": "stretches Pr–Br"}, {"frequency_cm-1": 142, "symmetry": "Bg", "relative_intensity": null, "raman_active": true, "kinetic_energy": "Br 59%, Pr 41%", "motion": "stretches Pr–Br"}, {"frequency_cm-1": 143, "symmetry": "Bu (⊥ b)", "relative_intensity": 48, "raman_active": false, "kinetic_energy": "Br 68%, Pr 32%", "motion": "stretches Pr–Br"}, {"frequency_cm-1": 144, "symmetry": "Ag", "relative_intensity": null, "raman_active": true, "kinetic_energy": "Br 79%, Pr 21%"}, {"frequency_cm-1": 146, "symmetry": "Ag", "relative_intensity": null, "raman_active": true, "kinetic_energy": "Br 95%", "motion": "stretches Pr–Br"}, {"frequency_cm-1": 147, "symmetry": "Au (∥ b)", "relative_intensity": 47, "raman_active": false, "kinetic_energy": "Pr 53%, Br 47%", "motion": "stretches Pr–Br"}, {"frequency_cm-1": 149, "symmetry": "Bu (⊥ b)", "relative_intensity": 35, "raman_active": false, "kinetic_energy": "Br 94%", "motion": "stretches Pr–Br"}, {"frequency_cm-1": 150, "symmetry": "Bg", "relative_intensity": null, "raman_active": true, "kinetic_energy": "Br 57%, Pr 43%", "motion": "stretches Pr–Br"}, {"frequency_cm-1": 153, "symmetry": "Bu (⊥ b)", "relative_intensity": 40, "raman_active": false, "kinetic_energy": "Br 89%", "motion": "stretches Pr–Br"}, {"frequency_cm-1": 154, "symmetry": "Ag", "relative_intensity": null, "raman_active": true, "kinetic_energy": "Br 69%, Pr 31%", "motion": "stretches Pr–Br"}, {"frequency_cm-1": 159, "symmetry": "Ag", "relative_intensity": null, "raman_active": true, "kinetic_energy": "Br 51%, Pr 49%", "motion": "stretches Pr–Br"}, {"frequency_cm-1": 160, "symmetry": "Bu (⊥ b)", "relative_intensity": 15, "raman_active": false, "kinetic_energy": "Br 58%, Pr 42%", "motion": "stretches Pr–Br"}, {"frequency_cm-1": 166, "symmetry": "Ag", "relative_intensity": null, "raman_active": true, "kinetic_energy": "Br 59%, Pr 41%", "motion": "stretches Pr–Br"}, {"frequency_cm-1": 176, "symmetry": "Bu (⊥ b)", "relative_intensity": 38, "raman_active": false, "kinetic_energy": "Pr 59%, Br 41%", "motion": "stretches Pr–Br"}, {"frequency_cm-1": 179, "symmetry": "Bu (⊥ b)", "relative_intensity": 5, "raman_active": false, "kinetic_energy": "Br 57%, Pr 43%", "motion": "stretches Pr–Br"}, {"frequency_cm-1": 182, "symmetry": "Ag", "relative_intensity": null, "raman_active": true, "kinetic_energy": "Pr 55%, Br 45%", "motion": "stretches Pr–Br"}]}, "ground_state": {"method": "r²SCAN+rVV10", "program": "our DFT code", "energy_above_hull_meV_per_atom": 0, "magnetic_order_without_4f_moments": "antiferromagnetic", "kind_of_order_is_decided_in_this_method": false}, "notes_on_the_results": {"notes": ["HSE06 gave no electronic permittivity. The response to a field didn't converge with the k-points of our usual mesh, and no finer one was run. So PBEsol stood in for HSE06. In our tests PBEsol+U's value was 8 to 34% above HSE06's in seven magnets, and 81% in one with a narrow gap, so it doesn't compare well with another crystal's in HSE06.", "The Born charges, as means over directions and each element's atoms, are 3.09 for Pr and −1.24 for Br. A line's dipole needn't follow from the mean Born charges, since their principal values run from 2.35 to 3.70 for Pr and from −2.27 to −0.50 for Br.", "The remaining notes are on the crystal's structure and ground state.", "The magnetic order is undecided, since the lowest states are too close to rank with confidence.", "The gap depends on the order: in r²SCAN+rVV10 and on the same k-points, another state, with a net moment of 1.0 μB per formula unit, has a gap that is 0.24 eV narrower.", "Where a spin is spread over several atoms, as here, the gap in r²SCAN+rVV10 was typically about half of HSE06's in our tests."]}, "run_times": {"this_property": ["Our DFT code, r²SCAN+rVV10 finite-difference Γ-point phonons with their ground state (28 atoms, 48 k-points, spin-polarised): 1.8 h on 16 vCPUs (AMD EPYC).", "Our DFT code, r²SCAN+rVV10 single point with Berry-phase polarisation, 29 runs (28 atoms, 81 k-points, spin-polarised): 25 s to 4.3 min each on 16 vCPUs, summing to 47 min.", "Our DFT code, HSE06 single point (28 atoms, 18 k-points, spin-polarised): 19 min on 16 vCPUs (AMD EPYC).", "Our DFT code, HSE06 DFPT permittivity and Born charges with their ground state (28 atoms, 18 k-points, spin-polarised): 4.5 h on 32 vCPUs (AMD EPYC).", "Our DFT code, PBEsol single point, 2 runs (28 atoms, spin-polarised): 20 s (18 k-points) and 35 s (48 k-points) on 16 vCPUs (AMD EPYC).", "Our DFT code, PBEsol single point with band energies, 2 runs (28 atoms, 48 k-points, spin-polarised): 59 s (bands at 33 k-points) and 97 s (bands at 64 k-points) on 16 vCPUs (AMD EPYC).", "Our DFT code, PBEsol DFPT permittivity and Born charges with their ground state (28 atoms, 48 k-points, 768-point k-mesh for the field's response in a reduced basis, spin-polarised): 16 min on 32 vCPUs (Intel Xeon).", "Together these used 199 vCPU-hours."]}}